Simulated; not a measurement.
{"formula": "Ti2Ni", "space_group": "Fd-3m", "property": "magnetic ordering temperature, exchange couplings and magnons", "method": {"name": "r²SCAN linear response, with a classical Monte Carlo", "program": "The DFT code and UppASD 6.0.2"}, "notes": ["The spins are turned slightly, with all the electrons free to relax, and the energy is mapped on E = −Σ J e·e over pairs of unit vectors, so a positive J favours parallel spins.", "The Curie–Weiss temperature is much rougher than an ordering temperature, and can have the wrong sign where couplings compete.", "A coupling's neighbours are the number of such pairs that an atom of its first site has, on average.", "An element's sites are numbered as they come in the structure."], "caution": "Some of these results are doubtful; see the notes after them.", "values": {"curie_temperature_K": 8.1, "mean_field_temperature_K": 9.5, "curie_weiss_temperature_K": 9.5, "model_keeps_the_order": true, "magnon_bandwidth_meV": 36, "mean_spins_with_what_they_induce_μB": {"Ti2": 0.19}, "chief_couplings": [{"pair": "Ti2–Ti2", "distance_Å": 2.96, "neighbours": 4, "J_meV": -0.05}, {"pair": "Ti2–Ti2", "distance_Å": 2.99, "neighbours": 4, "J_meV": 0.1}, {"pair": "Ti2–Ti2", "distance_Å": 4.2, "neighbours": 1, "J_meV": 0.13}, {"pair": "Ti2–Ti2", "distance_Å": 4.2, "neighbours": 2, "J_meV": 0.08}, {"pair": "Ti2–Ti2", "distance_Å": 4.98, "neighbours": 4, "J_meV": 0.1}, {"pair": "Ti2–Ti2", "distance_Å": 5.8, "neighbours": 2, "J_meV": 0.26}, {"pair": "Ti2–Ti2", "distance_Å": 5.8, "neighbours": 4, "J_meV": -0.06}, {"pair": "Ti2–Ti2", "distance_Å": 6.96, "neighbours": 8, "J_meV": 0.08}, {"pair": "Ti2–Ti2", "distance_Å": 6.96, "neighbours": 16, "J_meV": 0.01}, {"pair": "Ti2–Ti2", "distance_Å": 7.05, "neighbours": 1, "J_meV": 0.3}]}, "structure": {"origin_choice": 2, "cell": {"a": 11.24}, "sites": [["Ti", "16c", 0, 0, 0], ["Ti", "48f", 0.4385, 0.125, 0.125], ["Ni", "32e", 0.2165, 0.2165, 0.2165]], "relaxed_in": "r²SCAN", "starting_structure": "a measured one from the Crystallography Open Database"}, "ground_state": {"method": "r²SCAN", "program": "dft", "energy_above_hull_meV_per_atom": 0, "magnetic_order": "ferromagnetic", "kind_of_order_is_decided_in_this_method": false}, "notes_on_the_results": {"notes": ["No d or f shell in it has a moment of over 0.25 μB, so the model takes the atoms with the largest moments for its spins. Such moments needn't act as rigid spins, so its temperatures may be far off.", "In this calculation it is a metal.", "All of one atom's couplings add up to: Ti2 +2.45 meV. The model fades them out between 12 and 24 Å, and each sum is of the faded ones, though the chief couplings are given whole.", "In the model this order is stable against every small turn, so no spiral, canting or other order lies lower.", "Moments this small change their size as they turn, which the model leaves out, so the temperatures may be wrong by a factor of two or more. Couplings that oppose this order cancel 39% of those that favour it. The Monte Carlo's figure is sensitive to errors in that share.", "The magnons are from linear spin-wave theory without anisotropy, and the stiffness D of ħω = Dq² is 101 meV Å². That is an exchange stiffness A of 0.26 pJ/m. But the long waves depend too much on distant couplings for that to be given as a value. The higher magnons would be broadened by the electrons' spin flips. The model holds these small moments at a fixed size, so its magnons may be far off.", "The response is on a k-mesh of 343 points, with a smearing of 0.1 eV.", "A metal's distant couplings converge slowly. In our test on 142 metals of up to 16 atoms, by the force theorem, a k-mesh 1.5 times as fine, with the couplings faded out by 36 Å, changed the mean-field temperature by a median 1%. It changed those stiffnesses and magnon speeds that we would give as values by a median 3%, and one in ten by over 14%, and it reversed the order's stability against small turns in 9 of the metals.", "The remaining notes are on the crystal's structure and ground state.", "The magnetic order is undecided, since the lowest states are too close to rank with confidence. DFT often gives a metal weak moments that the real one lacks, so this one's may not be real."]}, "run_times": {"this_property": ["r²SCAN single point (24 atoms, 4×4×4 k-mesh, spin-polarised, light settings): 35 s on 4 vCPUs (AMD EPYC).", "r²SCAN single point with exchange couplings (24 atoms, 7×7×7 k-mesh, spin-polarised): 62 min on 16 vCPUs (Intel Xeon).", "UppASD, classical Heisenberg Monte Carlo temperature scan with the model's ground state and spin waves (12 spins and 11,760 couplings per cell, supercells of some thousands of spins): 7.3 min on 2 vCPUs (AMD EPYC).", "Together these used 17 vCPU-hours."]}}